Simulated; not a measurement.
{"formula": "C19H14FN3O3", "space_group": "P-1", "property": "electric field gradients and quadrupole couplings", "method": {"name": "r²SCAN+rVV10", "program": "dft", "known_error": "In our tests on 74 crystals, 83 quadrupole couplings of various elements lay typically 10% from the measured ones, and within 25% four times in five, though small ones can be far off."}, "notes": ["The gradients are for atoms at rest. Vzz is the tensor's principal value of largest size. A coupling is the size of eQVzz/h, for the isotope's tabulated quadrupole moment Q (Stone, IAEA, INDC(NDS)-0833, 2021). A site's number counts its element's sites in the structure's order.", "Our tests had no ²H, and no ¹⁴N in a molecule. Where water or a CH₃, NH₃ or NH₄ group turns, a measured coupling is an average, and can be far smaller.", "The remaining notes are on the crystal's structure and ground state.", "In a crystal of molecules, the gap in r²SCAN+rVV10 was typically 35 to 45% narrower than by G₀W₀ in our tests."], "caution": "Some of these results are doubtful; see the notes after them.", "structure": {"cell": {"a": 7.484, "b": 8.464, "c": 12.895, "alpha": 82.02, "beta": 74.95, "gamma": 80.62}, "sites": [["C", "2i", 0.0346, 0.4737, 0.3171], ["C", "2i", 0.0413, 0.2264, 0.7108], ["C", "2i", 0.0853, 0.3739, 0.7123], ["C", "2i", 0.1429, 0.0731, 0.7438], ["C", "2i", 0.1415, 0.3939, 0.2153], ["C", "2i", 0.1604, 0.514, 0.381], ["C", "2i", 0.1681, 0.2268, 0.2173], ["C", "2i", 0.1757, 0.0436, 0.8469], ["C", "2i", 0.2002, 0.6707, 0.3775], ["C", "2i", 0.2106, 0.4871, 0.1196], ["C", "2i", 0.2101, 0.9573, 0.6708], ["C", "2i", 0.2489, 0.389, 0.7431], ["C", "2i", 0.2616, 0.1585, 0.1235], ["C", "2i", 0.2789, 0.9001, 0.8757], ["C", "2i", 0.3018, 0.4147, 0.0264], ["C", "2i", 0.3157, 0.8153, 0.6994], ["C", "2i", 0.3287, 0.2482, 0.0271], ["C", "2i", 0.3511, 0.7871, 0.8016], ["C", "2i", 0.375, 0.8799, 0.3963], ["H", "2i", 0.0559, 0.6105, 0.6315], ["H", "2i", 0.1179, 0.1512, 0.2904], ["H", "2i", 0.1195, 0.1324, 0.9041], ["H", "2i", 0.183, -0.0175, 0.5912], ["H", "2i", 0.1916, 0.6173, 0.117], ["H", "2i", 0.2554, 0.9717, 0.4173], ["H", "2i", 0.3044, 0.8774, 0.9557], ["H", "2i", 0.3525, 0.4871, 0.9517], ["H", "2i", 0.3721, 0.7266, 0.6421], ["H", "2i", 0.4034, 0.6295, 0.4534], ["H", "2i", 0.4008, 0.19, 0.9552], ["H", "2i", 0.4353, 0.6766, 0.8228], ["H", "2i", 0.4412, 0.903, 0.3105], ["H", "2i", 0.4747, 0.8856, 0.4433], ["O", "2i", 0.1094, 0.7942, 0.325], ["O", "2i", 0.1933, 0.2524, 0.4491], ["O", "2i", 0.3569, 0.4143, 0.4909], ["N", "2i", 0.2403, 0.3892, 0.4417], ["N", "2i", 0.3207, 0.7192, 0.4206], ["N", "2i", 0.3836, 0.407, 0.766], ["F", "2i", 0.2898, -0.0042, 0.1265]], "relaxed_in": "r²SCAN+rVV10", "starting_structure": "a measured one from the Crystallography Open Database"}, "values": {"sites": {"C1": {"Vzz_1e21_V_per_m2": -1.29, "asymmetry": 0.49}, "C2": {"Vzz_1e21_V_per_m2": -3.77, "asymmetry": 0.44}, "C3": {"Vzz_1e21_V_per_m2": 1.14, "asymmetry": 0.66}, "C4": {"Vzz_1e21_V_per_m2": -1.81, "asymmetry": 0.96}, "C5": {"Vzz_1e21_V_per_m2": 2.42, "asymmetry": 0.65}, "C6": {"Vzz_1e21_V_per_m2": 2.77, "asymmetry": 0.8}, "C7": {"Vzz_1e21_V_per_m2": 2.19, "asymmetry": 0.11}, "C8": {"Vzz_1e21_V_per_m2": 2.98, "asymmetry": 0.21}, "C9": {"Vzz_1e21_V_per_m2": -2.96, "asymmetry": 0.26}, "C10": {"Vzz_1e21_V_per_m2": 2.43, "asymmetry": 0.19}, "C11": {"Vzz_1e21_V_per_m2": 2.94, "asymmetry": 0.18}, "C12": {"Vzz_1e21_V_per_m2": -3.45, "asymmetry": 0.07}, "C13": {"Vzz_1e21_V_per_m2": -4.5, "asymmetry": 0.85}, "C14": {"Vzz_1e21_V_per_m2": 3.06, "asymmetry": 0.08}, "C15": {"Vzz_1e21_V_per_m2": 3.23, "asymmetry": 0.1}, "C16": {"Vzz_1e21_V_per_m2": 3.05, "asymmetry": 0.07}, "C17": {"Vzz_1e21_V_per_m2": 2.3, "asymmetry": 0.24}, "C18": {"Vzz_1e21_V_per_m2": 3.49, "asymmetry": 0.01}, "C19": {"Vzz_1e21_V_per_m2": 3.69, "asymmetry": 0.07}, "H1": {"Vzz_1e21_V_per_m2": 2.62, "asymmetry": 0.01, "isotope": "2H", "quadrupole_coupling_size_MHz": 0.181, "highest_NQR_line_MHz": 0.137}, "H2": {"Vzz_1e21_V_per_m2": 2.94, "asymmetry": 0.07, "isotope": "2H", "quadrupole_coupling_size_MHz": 0.203, "highest_NQR_line_MHz": 0.156}, "H3": {"Vzz_1e21_V_per_m2": 2.84, "asymmetry": 0.07, "isotope": "2H", "quadrupole_coupling_size_MHz": 0.197, "highest_NQR_line_MHz": 0.151}, "H4": {"Vzz_1e21_V_per_m2": 2.88, "asymmetry": 0.07, "isotope": "2H", "quadrupole_coupling_size_MHz": 0.199, "highest_NQR_line_MHz": 0.153}, "H5": {"Vzz_1e21_V_per_m2": 2.89, "asymmetry": 0.08, "isotope": "2H", "quadrupole_coupling_size_MHz": 0.2, "highest_NQR_line_MHz": 0.154}, "H6": {"Vzz_1e21_V_per_m2": 2.78, "asymmetry": 0.05, "isotope": "2H", "quadrupole_coupling_size_MHz": 0.192, "highest_NQR_line_MHz": 0.147}, "H7": {"Vzz_1e21_V_per_m2": 2.87, "asymmetry": 0.05, "isotope": "2H", "quadrupole_coupling_size_MHz": 0.198, "highest_NQR_line_MHz": 0.151}, "H8": {"Vzz_1e21_V_per_m2": 2.91, "asymmetry": 0.05, "isotope": "2H", "quadrupole_coupling_size_MHz": 0.201, "highest_NQR_line_MHz": 0.153}, "H9": {"Vzz_1e21_V_per_m2": 2.84, "asymmetry": 0.06, "isotope": "2H", "quadrupole_coupling_size_MHz": 0.196, "highest_NQR_line_MHz": 0.15}, "H10": {"Vzz_1e21_V_per_m2": 3.22, "asymmetry": 0.14, "isotope": "2H", "quadrupole_coupling_size_MHz": 0.223, "highest_NQR_line_MHz": 0.175}, "H11": {"Vzz_1e21_V_per_m2": 2.87, "asymmetry": 0.05, "isotope": "2H", "quadrupole_coupling_size_MHz": 0.198, "highest_NQR_line_MHz": 0.151}, "H12": {"Vzz_1e21_V_per_m2": 2.86, "asymmetry": 0.05, "isotope": "2H", "quadrupole_coupling_size_MHz": 0.197, "highest_NQR_line_MHz": 0.15}, "H13": {"Vzz_1e21_V_per_m2": 2.7, "asymmetry": 0.07, "isotope": "2H", "quadrupole_coupling_size_MHz": 0.186, "highest_NQR_line_MHz": 0.143}, "H14": {"Vzz_1e21_V_per_m2": 2.76, "asymmetry": 0.07, "isotope": "2H", "quadrupole_coupling_size_MHz": 0.191, "highest_NQR_line_MHz": 0.147}, "O1": {"Vzz_1e21_V_per_m2": 16.5, "asymmetry": 0.35, "isotope": "17O", "quadrupole_coupling_size_MHz": 10.2, "highest_NQR_line_MHz": 2.99}, "O2": {"Vzz_1e21_V_per_m2": 20.7, "asymmetry": 0.98, "isotope": "17O", "quadrupole_coupling_size_MHz": 12.8, "highest_NQR_line_MHz": 3.4}, "O3": {"Vzz_1e21_V_per_m2": 21.5, "asymmetry": 0.81, "isotope": "17O", "quadrupole_coupling_size_MHz": 13.3, "highest_NQR_line_MHz": 3.64}, "N1": {"Vzz_1e21_V_per_m2": 2.24, "asymmetry": 0.37, "Vzz_axis": "at 33° to its shortest bond (to O)", "isotope": "14N", "quadrupole_coupling_size_MHz": 1.11, "highest_NQR_line_MHz": 0.932}, "N2": {"Vzz_1e21_V_per_m2": -6.14, "asymmetry": 0.68, "Vzz_axis": "at 83° to the line to its nearest atom, an H", "isotope": "14N", "quadrupole_coupling_size_MHz": 3.04, "highest_NQR_line_MHz": 2.79}, "N3": {"Vzz_1e21_V_per_m2": -7.78, "asymmetry": 0.24, "Vzz_axis": "towards a neighbouring C", "isotope": "14N", "quadrupole_coupling_size_MHz": 3.84, "highest_NQR_line_MHz": 3.12}, "F": {"Vzz_1e21_V_per_m2": 27.2, "asymmetry": 0.18}}}, "ground_state": {"method": "r²SCAN+rVV10", "program": "dft", "energy_above_hull_meV_per_atom": 359, "magnetic_order": "none"}, "notes_on_the_results": {"notes": ["By Löwdin's projections, N1's p orbital along the axis of Vzz holds 0.97 electrons, and the two across it 1.16 each on average; N2's p orbital along the axis of Vzz holds 1.53 electrons, and the two across it 1.24 each on average; N3's p orbital along the axis of Vzz holds 1.49 electrons, and the two across it 1.12 each on average. These counts move charge from anions to cations, so they compare only between sites with like neighbours, and to about 0.03 electron. In our tests such counts followed large changes of a gradient, but not always those of about 10%.", "Where the asymmetry is near 1, Vzz's sign and axis say little.", "The remaining notes are on the crystal's structure and ground state.", "Its volume ends 7% smaller than in the measured structure from which it began. The calculation leaves out thermal and zero-point expansion."]}, "run_times": {"this_property": ["r²SCAN+rVV10 single point with electric field gradients (80 atoms, 72 k-points): 72 s on 16 vCPUs (Intel Xeon).", "r²SCAN+rVV10 single point (80 atoms, 72 k-points): 1.7 min on 16 vCPUs (Intel Xeon).", "Together these used 47 vCPU-minutes."]}}